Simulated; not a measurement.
{"formula": "GdGa0.5Sc0.5O3", "space_group": "Pnma", "property": "random alloy", "of": {"alloy": "GdGa1-xScxO3", "x": 0.5}, "method": {"name": "r²SCAN on a special quasirandom cell of 80 atoms, at 0 K and without the entropy of mixing; the gap is HSE06's without spin–orbit coupling, from that cell's highest filled level to its lowest empty one", "program": "The DFT code, and icet 4.0 for the arrangement", "known_error": "In our tests on 19 crystals other than halides to which it gave over 6 eV, HSE06 missed the measured gap, mostly an edge of absorption, by 0.65 eV on average, and was usually too narrow."}, "notes": ["The gap is that of one small arrangement, whose outermost levels may lie on a few atoms, so it can differ in a larger cell.", "r²SCAN can choose the wrong magnetic order for an end member, or give one to a crystal that really has none.", "The distances are means over each shared site's 6 nearest atoms."], "values": {"band_gap_eV": 6.16, "mixing_energy_meV_per_atom": 7.9, "interaction_parameter_eV_per_shared_site": 0.157, "formation_energy_eV_per_atom": -3.362, "net_spin_moment_μB_per_atom": 0.0, "mean_sizes_of_spin_moments_in_atomic_spheres_μB": {"Gd": 6.85}, "density_g_per_cm3": 7.35, "volume_Å3_per_atom": 11.87, "volume_above_vegards_law_percent": 0.1, "mean_nearest_neighbour_distances_Å": {"Ga–O": 2.01, "Sc–O": 2.08}}, "structure": {"cell": {"a": 5.656, "b": 7.774, "c": 5.398}, "sites": [["Gd", "4c", 0.0616, 0.25, 0.4832], [{"Ga": 0.5, "Sc": 0.5}, "4a", 0, 0, 0], ["O", "4c", 0.4606, 0.25, 0.6096], ["O", "8d", 0.1977, 0.5569, 0.6963]], "relaxed_in": "r²SCAN", "starting_structure": "one between the relaxed GdGaO3 and GdScO3, both begun in the structure of GdGaO3, which is a calculated one from the Materials Project"}, "ground_state": {"method": "r²SCAN", "program": "dft", "energy_above_hull_meV_per_atom": 20}, "notes_on_the_results": {"notes": ["Among measured and predicted phases the hull is of GdScO3 (Pnma), Gd3Ga5O12 (Ia-3d) and Gd3GaO6 (Cmc2_1), and lies 12 meV per atom below the end members in this structure, from which the mixing energy is taken.", "The cell's spins were started in the antiferromagnetic order that was found for GdGaO3. No other start was tried, so a lower state may exist, and a real alloy's spins may be disordered. The mixing energy is taken from each end member's own lowest state, which for GdScO3 is antiferromagnetic.", "The structure is the supercell's average, in GdGaO3's symmetry, and the atoms lie up to 0.11 Å from its sites. A learned potential took the relaxation's first steps, and DFT finished it.", "The formation energy is relative to ferromagnetic hcp Gd, α-Ga, hcp Sc (ferromagnetic in r²SCAN, unlike the real metal; the moments lower that metal by about 40 meV per Sc atom) and O₂ molecules."]}, "run_times": {"this_property": ["r²SCAN single point, 15 runs (spin-polarised): from 9 s (20 atoms, 36 k-points, light settings) to 2.1 min (20 atoms, 200 k-points) on 4 vCPUs, summing to 7.1 min.", "r²SCAN single point, 7 runs (40 atoms, spin-polarised, light settings): from 11 s (3×3×3 k-mesh) to 15 s (24 k-points) on 16 vCPUs (AMD EPYC), summing to 88 s.", "r²SCAN single point (40 atoms, 18 k-points, spin-polarised, light settings): 3 s on one H100 GPU.", "r²SCAN relaxation (20 atoms, 36 k-points, spin-polarised, 5 steps): 40 s on 4 vCPUs (Intel Xeon Platinum 8488C).", "r²SCAN single point with band energies (20 atoms, 200 k-points, bands at 73 k-points, spin-polarised): 4 s on one H100 GPU.", "r²SCAN single point with band energies (20 atoms, 200 k-points, bands at 15 k-points, spin-polarised): 54 s on 4 vCPUs (AMD EPYC 9R45).", "The learned potential PET-OMat, first guess at the structure, which DFT may not use (20 atoms): 7 s on 4 vCPUs (Intel Xeon).", "r²SCAN single point, 12 runs (20 atoms, spin-polarised): from 12 s to 27 s (both of those: 36 k-points, light settings) on 4 vCPUs, summing to 4.1 min.", "r²SCAN single point, 13 runs (spin-polarised): from 13 s (40 atoms, 3×3×3 k-mesh, light settings) to 5.1 min (80 atoms, 48 k-points) on 16 vCPUs (Intel Xeon), summing to 9.0 min.", "r²SCAN relaxation, 3 runs (spin-polarised): from 9 s (20 atoms, 36 k-points, 6 steps) to 2.1 min (80 atoms, 12 k-points, 5 steps) on 16 vCPUs (Intel Xeon), summing to 2.5 min.", "r²SCAN single point with band energies, 4 runs (spin-polarised): from 23 s (20 atoms, 150 k-points, bands at 4 k-points) to 9.2 min (80 atoms, 48 k-points, bands at 37 k-points) on 16 vCPUs (Intel Xeon), summing to 17 min.", "The learned potential PET-OMat, relaxations of the shaken end members, with the choice of their supercell (80 atoms): 39 s on 4 vCPUs (AMD EPYC).", "icet and the learned potential PET-OMat, search for a special quasirandom structure, and its relaxation to start DFT from (80 atoms): 41 s on 4 vCPUs (AMD EPYC).", "HSE06 single point (80 atoms, 8 k-points, spin-polarised): 2.6 min on 32 vCPUs (AMD EPYC).", "Together these used 10 vCPU-hours and 7 s of an H100.", "Its runs, timed or not, include those on its pure end members."]}}